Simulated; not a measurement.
{"material": "amorphous SiO₂/largely crystalline HfO₂ with an oxide layer of 75% La and 25% P", "family": "dipole layers between amorphous silica and largely crystalline hafnia", "design": {"dopant": "La", "codopant": "P", "share": 25}, "added_cations_1e14_per_cm2": {"La": 5.44, "P": 1.81}, "method": "Learned potentials made this structure. NEP89 quenched the two films, and PET-MAD relaxed them, and then, with every mass set to 25 u, melted the middle of the stack at 5000 K, held it at 3200 K for 4.5 ps, cooled it to 1400 K in 9 ps and then to 100 K, and relaxed it. r²SCAN at 500 eV (PAW, Γ point, dipole correction) then relaxed it for up to 12 steps, towards 0.12 eV/Å. Atoms tagged 0 stayed where the potentials put them, and those tagged 2 moved as one body. The undoped stacks' and crystalline oxides' values were calculated beforehand in the DFT code, with the same PAW files. A threshold shift is the vacuum step of a blank, which is the same stack with a layer of HfO₂, less this stack's. In trials with P alone, no chain of bonds joined the silica to the hafnia in 3 of 16 cells. The shift of such a cell is that of two separate faces with the oxide between them, and not of a bonded gate stack.", "check_against_measurements": "This method missed its check: for six elements, differences between mean shifts were 0.32 V off, where 0.25 was allowed and predicting no change gives 0.44. That supports a large change's direction, and not its size. The other quantities are unchecked. No measured shift was compared for P.", "limits": "There is no silicon channel, gate metal or fixed charge, and the layer was put at the interface by hand. The potentials have no explicit long-range electrostatics. PET-MAD's energies favour large dipoles more than r²SCAN's do, so it probably exaggerates differences between layers. The slab's free faces can set its gap. The melt's height is fixed by an assumed volume for each oxide, which the added thickness mostly repeats.", "note": "This is one small glass. Its step scatters from glass to glass by 0.6 to 1.2 V, depending on the layer, so only the mean of many is a prediction. A state's shares are as the DFT code divides it among the atoms, and another division would give other shares.", "zero_of_the_shifts": "The blank only adds HfO₂ to HfO₂, which should shift nothing, yet its vacuum step lies 0.26 ± 0.05 V from that of the stack with no layer, for an unknown cause. So the zero of these shifts is unsure by about that much, and those from the blank were mostly more negative than the measured ones.", "threshold_shift_of_all_cells_V": {"mean": -0.515, "standard_error": 0.074, "cells": 128, "mean_from_the_stack_with_no_layer": -0.25}, "r2SCAN": {"vacuum_step_hafnia_less_silica_eV": 0.431, "slab_gap_eV": 3.366, "highest_filled_state_shares": {"O": 0.94, "Si": 0.0, "Hf": 0.05, "P": 0.0, "La": 0.01}, "lowest_empty_state_shares": {"O": 0.69, "Si": 0.21, "Hf": 0.01, "P": 0.0, "La": 0.09}, "threshold_shift_V": -1.782, "largest_force_left_eV_per_angstrom": 0.061, "dopants": {"La": {"effective_coordination_number": 5.05, "oxygen_bond_angstrom": 2.396, "share_of_its_oxygens_on_Si": 0.16, "share_of_its_oxygens_on_Hf": 0.68}, "P": {"effective_coordination_number": 3.99, "oxygen_bond_angstrom": 1.543, "share_of_its_oxygens_on_Si": 0.0, "share_of_its_oxygens_on_Hf": 0.38}}, "Si_O_Si_bridges": 47, "oxygens_on_one_Si": 2, "O_O_bonds": 0}, "structure_from_the_learned_potentials": {"cell_angstrom": [10.5, 10.5, 29.0], "elements": "O O O O Si O O Si O Si O Si O O O O O Si Si O O Si Si Si O Si O O O Si O O O Si Si O O O Si O Si O O Si O Si O O Si O O O O O Si O O O O O O Si O Si Si O O O Si O O Si O O Hf O O O O O Hf O Hf Hf O O O Hf Hf O Hf Hf O O Hf Hf O O O O O O O O O Hf O O Hf Hf O O O O O O O Hf O O O Hf Hf Hf O Hf Hf O O O Hf O O O Hf O O O Hf O Hf O Hf O O O P O O O O La La O La La O O O La O O P O La O", "tags": "1110101011001110101010100111111101010000011100000000000110011100111100011122121222121121222221111111221212212122121121211121112222122112211121221111111111111111111111", "positions_angstrom": [[2.336, 5.682, 11.474], [7.717, 8.359, 9.384], [9.798, 2.312, 11.837], [5.884, 2.443, 5.275], [0.653, 1.611, 11.21], [0.564, 1.267, 5.19], [2.337, 3.891, 14.463], [8.22, 1.629, 8.076], [8.813, 6.084, 9.301], [2.877, 5.969, 9.953], [4.979, 0.571, 7.041], [3.121, 4.092, 7.458], [7.685, 6.914, 11.523], [0.366, 9.042, 9.577], [1.064, 8.055, 11.972], [8.508, 2.124, 5.036], [6.554, 9.568, 11.488], [9.2, 8.319, 5.653], [1.536, 8.297, 8.752], [8.0, 7.351, 5.047], [5.776, 0.881, 9.651], [5.835, 0.018, 8.294], [7.693, 8.48, 10.997], [1.862, 1.843, 8.553], [3.276, 1.653, 5.407], [4.242, 8.017, 8.748], [8.461, 2.094, 9.589], [3.217, 4.776, 8.938], [10.151, 5.857, 11.721], [1.096, 6.429, 12.285], [8.135, 4.242, 11.173], [1.614, 6.771, 9.301], [7.012, 6.582, 7.324], [8.713, 5.761, 10.915], [3.934, 6.487, 5.945], [2.975, 8.986, 9.06], [9.583, 1.3, 7.272], [5.411, 6.386, 5.251], [4.66, 1.943, 6.225], [0.157, 7.94, 5.003], [6.974, 6.236, 5.722], [0.679, 0.079, 11.701], [3.16, 1.779, 9.536], [8.332, 2.621, 11.098], [1.915, 0.639, 7.461], [9.534, 1.0, 5.669], [1.792, 3.168, 7.59], [2.84, 7.321, 5.086], [8.152, 7.243, 8.284], [7.395, 0.229, 7.887], [2.162, 9.77, 5.2], [4.149, 7.168, 7.387], [7.429, 4.682, 5.404], [3.195, 5.057, 6.17], [1.643, 8.293, 5.583], [7.111, 1.737, 11.762], [4.21, 6.938, 9.979], [9.048, 9.944, 5.402], [7.467, 2.858, 7.317], [9.098, 9.079, 11.528], [4.296, 3.45, 11.412], [6.003, 0.616, 11.229], [4.41, 3.12, 7.314], [1.981, 0.748, 5.816], [3.542, 2.097, 11.093], [0.624, 1.774, 9.604], [5.487, 8.99, 8.59], [2.035, 2.188, 11.843], [7.337, 3.072, 5.709], [9.196, 7.953, 7.256], [1.437, 8.235, 7.18], [0.162, 9.153, 11.182], [7.394, 9.02, 20.202], [9.748, 8.981, 18.056], [2.129, 0.467, 23.569], [0.377, 6.866, 23.993], [10.168, 1.374, 16.724], [2.133, 9.714, 21.984], [0.681, 0.472, 19.624], [5.63, 9.721, 21.981], [9.128, 0.468, 23.567], [5.63, 7.194, 22.182], [9.241, 9.826, 19.843], [5.629, 0.471, 23.565], [4.176, 4.598, 16.085], [9.16, 3.617, 18.227], [5.629, 1.944, 22.175], [1.945, 5.462, 15.83], [7.381, 8.308, 22.465], [7.38, 4.426, 23.938], [5.629, 5.72, 23.57], [0.381, 3.054, 22.467], [3.881, 4.425, 23.941], [0.363, 3.281, 20.33], [9.226, 9.734, 16.266], [0.064, 2.124, 18.607], [4.482, 0.881, 11.763], [3.819, 3.262, 20.368], [3.29, 7.198, 16.135], [2.077, 2.905, 18.373], [0.38, 4.424, 23.938], [9.13, 7.189, 22.172], [3.619, 0.453, 19.798], [7.383, 6.868, 23.992], [5.16, 8.705, 18.065], [7.38, 3.058, 22.464], [2.13, 7.186, 22.178], [8.786, 1.056, 19.077], [3.878, 8.306, 22.468], [8.973, 4.847, 19.843], [7.38, 9.676, 23.94], [0.378, 9.673, 23.935], [9.176, 6.271, 18.239], [2.13, 1.937, 22.177], [2.03, 5.711, 17.956], [3.883, 8.425, 20.324], [3.878, 6.866, 23.997], [5.749, 4.658, 19.923], [9.131, 1.94, 22.177], [0.054, 9.933, 14.824], [7.249, 5.882, 19.907], [2.102, 4.513, 19.769], [3.879, 3.057, 22.466], [3.784, 7.179, 18.195], [7.39, 3.378, 20.36], [2.139, 9.65, 19.925], [2.129, 5.717, 23.57], [5.629, 4.472, 21.983], [3.879, 1.617, 23.993], [3.881, 9.675, 23.942], [4.036, 2.067, 18.673], [7.379, 1.618, 23.99], [9.127, 9.717, 21.982], [5.443, 3.465, 18.326], [5.509, 9.719, 19.785], [9.131, 4.466, 21.98], [0.38, 1.615, 23.996], [0.359, 8.463, 20.324], [0.438, 7.182, 18.456], [2.155, 8.459, 18.286], [9.129, 5.72, 23.564], [0.466, 5.781, 19.971], [0.381, 8.303, 22.464], [2.132, 4.466, 21.985], [4.793, 1.889, 14.521], [1.456, 6.422, 13.854], [5.561, 5.279, 16.13], [7.442, 0.059, 16.275], [2.462, 0.847, 14.857], [0.233, 4.348, 15.845], [5.86, 0.932, 18.896], [7.302, 2.144, 17.58], [6.06, 8.525, 15.911], [3.938, 5.737, 19.625], [8.91, 5.756, 16.134], [0.645, 2.26, 14.829], [8.287, 8.026, 15.701], [4.004, 1.205, 16.788], [5.642, 6.258, 17.328], [1.927, 8.731, 14.93], [0.546, 7.064, 16.307], [4.362, 9.909, 15.027], [3.952, 0.883, 15.287], [6.756, 4.291, 16.137], [4.369, 4.008, 13.616], [5.73, 6.092, 14.815]]}, "structure_after_r2SCAN": {"cell_angstrom": [10.5, 10.5, 29.0], "elements": "O O O O Si O O Si O Si O Si O O O O O Si Si O O Si Si Si O Si O O O Si O O O Si Si O O O Si O Si O O Si O Si O O Si O O O O O Si O O O O O O Si O Si Si O O O Si O O Si O O Hf O O O O O Hf O Hf Hf O O O Hf Hf O Hf Hf O O Hf Hf O O O O O O O O O Hf O O Hf Hf O O O O O O O Hf O O O Hf Hf Hf O Hf Hf O O O Hf O O O Hf O O O Hf O Hf O Hf O O O P O O O O La La O La La O O O La O O P O La O", "tags": "1110101011001110101010100111111101010000011100000000000110011100111100011122121222121121222221111111221212212122121121211121112222122112211121221111111111111111111111", "positions_angstrom": [[2.236, 5.689, 11.464], [7.695, 8.354, 9.359], [9.757, 2.332, 11.816], [5.884, 2.443, 5.275], [0.636, 1.648, 11.202], [0.564, 1.267, 5.19], [1.324, 3.789, 14.379], [8.22, 1.629, 8.076], [8.753, 6.048, 9.254], [2.835, 5.975, 9.952], [4.979, 0.571, 7.041], [3.121, 4.092, 7.458], [7.608, 6.901, 11.481], [0.319, 9.087, 9.512], [0.959, 8.056, 11.866], [8.508, 2.124, 5.036], [6.491, 9.547, 11.43], [9.2, 8.319, 5.653], [1.512, 8.318, 8.753], [8.0, 7.351, 5.047], [5.793, 0.906, 9.628], [5.835, 0.018, 8.294], [7.638, 8.473, 10.975], [1.862, 1.843, 8.553], [3.276, 1.653, 5.407], [4.221, 8.019, 8.757], [8.458, 2.088, 9.579], [3.186, 4.793, 8.926], [10.056, 5.822, 11.586], [0.927, 6.451, 12.2], [8.038, 4.222, 11.141], [1.584, 6.79, 9.293], [7.012, 6.582, 7.324], [8.604, 5.734, 10.858], [3.934, 6.487, 5.945], [2.954, 8.99, 9.062], [9.583, 1.3, 7.272], [5.411, 6.386, 5.251], [4.66, 1.943, 6.225], [0.157, 7.94, 5.003], [6.974, 6.236, 5.722], [0.626, 0.105, 11.655], [3.165, 1.768, 9.513], [8.285, 2.611, 11.08], [1.915, 0.639, 7.461], [9.534, 1.0, 5.669], [1.792, 3.168, 7.59], [2.84, 7.321, 5.086], [8.152, 7.243, 8.284], [7.395, 0.229, 7.887], [2.162, 9.77, 5.2], [4.149, 7.168, 7.387], [7.429, 4.682, 5.404], [3.195, 5.057, 6.17], [1.643, 8.293, 5.583], [7.114, 1.69, 11.756], [4.171, 6.936, 9.982], [9.048, 9.944, 5.402], [7.467, 2.858, 7.317], [9.036, 9.1, 11.47], [4.249, 3.47, 11.406], [5.977, 0.606, 11.21], [4.41, 3.12, 7.314], [1.981, 0.748, 5.816], [3.554, 2.098, 11.08], [0.614, 1.802, 9.589], [5.459, 8.998, 8.59], [2.023, 2.23, 11.791], [7.337, 3.072, 5.709], [9.196, 7.953, 7.256], [1.437, 8.235, 7.18], [0.092, 9.197, 11.12], [6.285, 8.957, 20.003], [8.67, 8.919, 17.834], [1.02, 0.39, 23.369], [-0.733, 6.788, 23.793], [9.102, 1.295, 16.567], [1.023, 9.636, 21.785], [-0.446, 0.4, 19.488], [4.52, 9.644, 21.781], [8.019, 0.391, 23.367], [4.52, 7.117, 21.982], [8.132, 9.735, 19.637], [4.52, 0.394, 23.366], [3.174, 4.606, 15.914], [8.095, 3.541, 18.046], [4.52, 1.867, 21.976], [0.955, 5.407, 15.719], [6.271, 8.23, 22.265], [6.27, 4.348, 23.738], [4.519, 5.643, 23.37], [-0.729, 2.976, 22.267], [2.771, 4.347, 23.742], [-0.722, 3.213, 20.139], [8.187, 9.748, 16.061], [-1.034, 2.045, 18.462], [4.457, 0.847, 11.705], [2.705, 3.178, 20.168], [2.362, 7.186, 16.096], [0.986, 2.836, 18.141], [-0.73, 4.346, 23.738], [8.02, 7.112, 21.972], [2.485, 0.373, 19.502], [6.273, 6.79, 23.792], [4.108, 8.687, 17.92], [6.271, 2.98, 22.264], [1.02, 7.109, 21.979], [7.692, 0.969, 18.892], [2.769, 8.228, 22.269], [7.891, 4.783, 19.649], [6.27, 9.598, 23.74], [-0.732, 9.596, 23.736], [8.116, 6.207, 18.006], [1.02, 1.859, 21.978], [0.987, 5.668, 17.812], [2.765, 8.359, 20.115], [2.768, 6.789, 23.797], [4.68, 4.641, 19.737], [8.021, 1.862, 21.978], [-0.924, 9.9, 14.661], [6.196, 5.849, 19.743], [1.014, 4.441, 19.587], [2.769, 2.98, 22.267], [2.737, 7.167, 18.133], [6.294, 3.328, 20.138], [1.017, 9.593, 19.733], [1.019, 5.64, 23.371], [4.519, 4.395, 21.783], [2.769, 1.539, 23.793], [2.771, 9.597, 23.742], [2.962, 2.036, 18.478], [6.269, 1.541, 23.791], [8.017, 9.64, 21.782], [4.345, 3.455, 18.143], [4.412, 9.705, 19.624], [8.021, 4.389, 21.781], [-0.73, 1.537, 23.796], [-0.743, 8.366, 20.109], [-0.644, 7.117, 18.269], [1.059, 8.445, 18.054], [8.02, 5.642, 23.364], [-0.622, 5.714, 19.778], [-0.729, 8.225, 22.264], [1.022, 4.388, 21.786], [3.737, 1.932, 14.22], [1.128, 6.396, 13.771], [4.561, 5.272, 16.053], [6.394, 0.055, 16.07], [1.49, 0.851, 14.872], [-0.828, 4.384, 15.57], [4.782, 0.948, 18.845], [6.206, 2.111, 17.446], [5.02, 8.522, 15.8], [2.841, 5.678, 19.525], [7.845, 5.771, 15.874], [-0.369, 2.224, 14.738], [7.259, 8.035, 15.47], [3.265, 1.231, 16.568], [4.605, 6.177, 17.301], [1.01, 8.767, 15.069], [-0.433, 7.004, 16.077], [3.427, 9.948, 14.768], [3.025, 0.914, 15.085], [5.745, 4.277, 16.018], [3.331, 4.132, 13.498], [4.784, 6.134, 14.772]]}, "run_times": ["melt and quench of 2 cells with the learned potential PET-MAD, 64 runs (166 atoms): 2,518 to 6,995 s each on 4 vCPUs (AMD EPYC, Intel Xeon).", "r²SCAN relaxation, 128 runs (166 atoms): 120 to 967 s each on 16 vCPUs (AMD EPYC, Intel Xeon).", "HSE06 single point, 4 runs (166 atoms): 465 to 1,938 s each on 16 vCPUs (AMD EPYC, Intel Xeon)."]}